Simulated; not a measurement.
{"formula": "BaCaMo2O8", "space_group": "I-4m2", "property": "spin–orbit splittings at the band edges", "method": {"name": "r²SCAN with spin–orbit coupling", "program": "our DFT code", "known_error": "In our tests on 11 semiconductors with no atom heavier than tellurium, r²SCAN's split-off energies were typically 5% under the measured ones (in Carrier and Wei, arXiv:cond-mat/0403409), while its gaps are usually too narrow, and its spin splittings have had only one test against measurement (Sakano et al., arXiv:1205.3005)."}, "notes": ["The bands, and so the gap, were made self-consistent with spin–orbit coupling, with no atom moved.", "Coordinates of k are in the reciprocal axes of the conventional cell.", "The remaining notes are on the crystal's structure and ground state.", "In a wide-gap oxide of Ti, V, Nb, Ta, Mo or W, the gap in r²SCAN is typically 0 to 15% below the measured edge of absorption, by our tests."], "values": {"r²SCAN_gap_without_the_coupling_eV": 4.26, "r²SCAN_gap_with_the_coupling_eV": 4.24, "valence_top_at": "near k = (0, 0, 0.39)", "conduction_bottom_at": "Γ", "valence_spin_splitting_meV": 0, "conduction_spin_splitting_meV": 0, "conduction_spin_splitting_coefficient_α_eV_Å": "under 0.05"}, "structure": {"cell": {"a": 7.733, "c": 6.872}, "sites": [["Ba", "2a", 0, 0, 0], ["Ca", "2c", 0, 0.5, 0.25], ["Mo", "2b", 0, 0, 0.5], ["Mo", "2d", 0, 0.5, 0.75], ["O", "8i", 0.1852, 0, 0.6524], ["O", "8i", 0.3255, 0, 0.0848]], "relaxed_in": "r²SCAN", "starting_structure": "a calculated one from the Alexandria database"}, "ground_state": {"method": "r²SCAN", "program": "our DFT code", "energy_above_hull_meV_per_atom": 84, "magnetic_order": "none"}, "repeats": [{"of": "a study of the band edges with spin–orbit coupling", "report": ["VASP calculated the crystal again in r²SCAN with spin–orbit coupling, self-consistently and with no atom moved. VASP's levels were taken at the k-points of our DFT code's edges. The bands without the coupling are our DFT code's, and so is the finding of which levels have opposed spins.", "Band gap with the coupling: 4.23 eV, indirect, from a point near k = (0, 0, 0.39) to Γ. At the conduction edge's k-point the direct gap is only 75 meV wider. Here k is in the reciprocal axes of the conventional cell.", "Without the coupling, neither edge is a threefold level that lies clear of the other bands, so no split-off energy is given.", "Spins at the valence edge: the band's two branches lie within 1 meV of each other. The edge is a valley away from the k-points at which time reversal makes them meet, so it has no linear coefficient.", "Spins at the conduction edge: the band's two branches lie within 1 meV of each other. Near Γ they have no splitting that is linear in k, or one with a coefficient under 0.05 eV Å."]}], "notes_on_the_results": {"notes": ["Without the coupling, neither edge is a threefold level that lies clear of the other bands, so no split-off energy is given.", "Spins at the valence edge: the band's two branches lie within 1 meV of each other. The edge is a valley away from the k-points at which time reversal makes them meet, so it has no linear coefficient.", "Spins at the conduction edge: the band's two branches lie within 1 meV of each other. Near Γ they have no splitting that is linear in k, or one with a coefficient under 0.05 eV Å."]}, "run_times": {"this_property": ["Our DFT code, r²SCAN+SOC single point with band energies (12 atoms, 45 k-points, with a search for the band edges over many further k-points): 25 s on 16 vCPUs (AMD EPYC)."]}}